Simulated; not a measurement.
{"subject": "Diffusion of one Ni adatom on monolayer MoS₂ under 1.5% of biaxial tension", "series": ["Adatoms on monolayer MoS₂ under 1.5% of biaxial tension, in which the adatom changes", "Ni adatoms on monolayer MoS₂, under strain, in which the biaxial strain changes"], "substrate": "The cell has Mo₁₆S₃₂ and one adatom, in 12.88 × 12.88 Å at 60°, and is 18.6 Å high. The sheet is free-standing, with no atom held, and its unstrained r²SCAN+rVV10 lattice constant is 3.172 Å. The clean slab was relaxed in each semilocal method, also from one random shake, which found nothing lower by over 0.02 eV.", "method": {"r²SCAN+rVV10": "Plane-wave PAW in the DFT code, with a cutoff of 510 eV (the middle of a smooth one), 2 × 2 k-points centred on Γ, Gaussian smearing of 0.01 eV extrapolated to zero, and a dipole correction. Spin is collinear, with a free moment. Each site and saddle is converged to 0.03 eV/Å on DFT's own forces, and each saddle's DFT curvature along its path is negative or nearly zero, unless a doubt says otherwise. Forces had an SCF tolerance of 1e-6 eV an atom, which is looser than the default. Each energy had the default, and the program's search for lower electronic states.", "rev-vdW-DF2": "Converged in the same way at its own lattice constant (-0.1%), with a cutoff of 420 eV. Its points began at r²SCAN+rVV10's, and it had no search of its own for other sites or paths.", "PBEsol": "Converged in the same way at its own lattice constant (-1.0%), with a cutoff of 420 eV. Its points began at r²SCAN+rVV10's, and it had no search of its own for other sites or paths.", "HSE06+D3(BJ)": "Single points on r²SCAN+rVV10's structures, at 420 eV, with the search for lower electronic states. D3 has its published weights, under which its coefficients can jump along a path, so the barriers are HSE06's without it. Only each route's highest saddle was repeated.", "search": "The learned potential PET-OMat-S v1.0.0 and then PET-OMAD-S v1.0.0, corrected to this case's 11 r²SCAN+rVV10 points, proposed the structures. From 6 unlike places it found 2 sites and traced 2 paths between sites. Exchange with the surface's atoms isn't covered. Every energy here is DFT's, but which sites a saddle joins, and the stability of each point in other directions, rest on that corrected potential.", "left_out": "The energies have no zero-point or thermal part, and no spin–orbit coupling. The cell is neutral, and the surface has no defects but those named."}, "known_errors": ["Against 87 measured barriers on flat faces, mostly of metals, r²SCAN+rVV10's median error is 26% (0.08 eV), more often too high than too low, which misses our mark of 20%. Between cases that share an adatom or a substrate and differ by over 0.1 eV, it has the right order in 169 of 186 pairs, with a mean error of 47% of the mean difference. The measurements have errors too, and those of different laboratories sometimes differ severalfold. Only 9 of them aren't on metals (Ge(001), Si(001), TiO2(110), graphene), and there the median error is 31% (0.09 eV), or 26% in PBEsol.", "Against 26 measured adsorption energies of metal atoms, nearly all on metals, r²SCAN+rVV10's median error is 26% (0.53 eV; always guessing the measured median gives 15%), and it binds too strongly in 21. That misses our mark of 10%.", "A harder search from other starts, begun on another potential, was made for 10 random cases of this sort. It changed 1 of 8 barriers by over 0.03 eV (+0.03 eV), and 1 more had a value in only one of the searches. Rearranged structures are only met by chance, and it met one over 0.1 eV below the usual search's lowest in none of those cases. In one its lowest site was 0.4 eV (15%) higher.", "In 5 random cases on sheets, a wider cell changed barriers by a mean of 0.01 eV (2% of their mean size) and at most 0.02 eV, and adsorption energies by a mean of 0.03 eV (1% of their mean size) and at most 0.08 eV. In 1 case the larger cell gave no barrier."], "meanings": "An adsorption energy is from the clean slab and the free atom, and is negative where the atom binds. A barrier for hopping is the highest saddle on the lowest route that was found from the adatom's lowest site to a copy of it, less that site's energy. A structure counts as rearranged, and not as a site, if an atom of the slab has left its place, or if the adatom lies over 2 Å below where it would touch the slab from above (by covalent radii).", "doubts": ["Some of these results are doubtful; see the notes after them."], "energies_eV": {"barrier for hopping, in the easiest direction": {"r²SCAN+rVV10": 0.864, "rev-vdW-DF2": 0.789, "PBEsol": 0.869, "HSE06": 0.741}, "adsorption energy": {"r²SCAN+rVV10": -3.331, "rev-vdW-DF2": -3.483, "PBEsol": -4.099, "HSE06+D3(BJ)": -2.478}}, "agreement_between_methods": ["The barrier for hopping spans 0.128 eV among these 4 methods, or 16% of their mean size.", "The adsorption energy spans 1.621 eV among these 4 methods, or 48% of their mean size.", "They agree on the sign of each energy that more than one of them gives."], "rates_per_second": {"about": "At 25, 100, 250 and 400 °C, for crossing one copy of that saddle from the site that its barrier counts from, by transition-state theory with no tunnelling or recrossing. Every method takes r²SCAN+rVV10's prefactors, which treat the adatom alone, on a held slab, as a quantum harmonic oscillator. The prefactors haven't been checked against measurements, and an error of 0.1 eV in a barrier changes a rate 49-fold at 25 °C and 5.6-fold at 400 °C.", "hopping, in the easiest direction": {"prefactor": "5.1e12, 5.1e12, 5.1e12, 5.1e12 (from vibrations of 6.0, 6.0 and 7.3 THz at the site, and 6.3 and 8.2 THz across the saddle)", "r²SCAN+rVV10": "1.3e-2, 1.1e1, 2.4e4, 1.7e6", "rev-vdW-DF2": "2.4e-1, 1.1e2, 1.3e5, 6.3e6", "PBEsol": "1.1e-2, 9.4e0, 2.2e4, 1.6e6", "HSE06": "1.5e0, 5.0e2, 3.7e5, 1.4e7", "fastest_over_slowest": "1.5e2, 54, 17, 9.1"}}, "routes_in_r²SCAN+rVV10": {"barrier for hopping, in the easiest direction": "Routes of this height span the whole plane. On the corrected potential one of them has 2 moves, of 1.9 and 1.9 Å, and advances by (-1.6, 2.8) Å."}, "sites_and_saddles_in_r²SCAN+rVV10": {"lowest site": {"place": "the site above Mo", "nearest_neighbours_A": "3 S at 2.11, 1 Mo at 2.51", "height_over_the_clean_slab's_outermost_atom_A": 0.94, "most_displaced_atom_of_the_slab": "S, by 0.07 Å", "adatom's_Bader_charge_e": 0.42, "adatom's_Hirshfeld_moment_muB": 0.0, "highest_filled_and_lowest_empty_level_at_the_sampled_k_points_from_the_vacuum_eV": {"r²SCAN+rVV10": [-5.61, -4.17], "HSE06+D3(BJ)": [-5.91, -4.02]}, "atoms_around_the_adatom_A": "Ni 0.00 0.00 0.00; S -1.65 0.95 -0.90; S 1.65 0.95 -0.90; S 0.00 -1.91 -0.89; Mo 0.00 0.00 -2.51; S 0.00 3.72 -0.94; S -3.22 -1.86 -0.94; S 3.22 -1.86 -0.94; Mo -1.61 2.80 -2.49; Mo -3.23 -0.01 -2.49; Mo 1.61 2.80 -2.49; Mo -1.62 -2.79 -2.48; Mo 3.23 -0.01 -2.49; Mo 1.62 -2.79 -2.48"}, "saddle of the hop": {"energy_over_the_lowest_site_eV": 0.864, "place": "0.7 Å from a hexagon's centre", "nearest_neighbours_A": "2 S at 2.02, 1 Mo at 2.73", "height_over_the_clean_slab's_outermost_atom_A": 1.02, "most_displaced_atom_of_the_slab": "S, by 0.17 Å", "adatom's_Bader_charge_e": 0.4, "adatom's_Hirshfeld_moment_muB": 0.0, "highest_filled_and_lowest_empty_level_at_the_sampled_k_points_from_the_vacuum_eV": {"r²SCAN+rVV10": [-5.45, -4.2], "HSE06+D3(BJ)": [-5.83, -4.05]}, "adatom's_rough_share_of_the_motion_along_the_path": 0.93, "atoms_around_the_adatom_A": "Ni 0.00 0.00 0.00; S 1.76 -0.15 -0.97; S -1.76 -0.15 -0.97; Mo 0.00 -1.09 -2.51; S 0.00 2.56 -1.00; S 0.00 -2.98 -1.00; Mo 1.64 1.67 -2.56; Mo -1.64 1.67 -2.56"}, "other site 1": {"energy_over_the_lowest_site_eV": 0.232, "place": "a hexagon's centre", "nearest_neighbours_A": "3 S at 2.06, 3 Mo at 2.79", "height_over_the_clean_slab's_outermost_atom_A": 0.58, "most_displaced_atom_of_the_slab": "S, by 0.18 Å", "adatom's_Bader_charge_e": 0.37, "adatom's_Hirshfeld_moment_muB": 0.0, "highest_filled_and_lowest_empty_level_at_the_sampled_k_points_from_the_vacuum_eV": {"r²SCAN+rVV10": [-5.82, -4.3]}, "atoms_around_the_adatom_A": "Ni 0.00 0.00 0.00; S 0.00 2.00 -0.47; S 1.73 -1.00 -0.47; S -1.73 -1.00 -0.47; Mo 0.00 -1.88 -2.06; Mo 1.63 0.94 -2.06; Mo -1.63 0.94 -2.06; S 3.25 1.88 -0.57; S 0.00 -3.75 -0.57; S -3.25 1.88 -0.57; S 1.59 -0.92 -3.60; S 0.00 1.84 -3.60; S -1.59 -0.92 -3.60"}}, "clean_surface": {"band_edges_on_a_Γ_centred_3x3_mesh_from_the_vacuum_eV": {"r²SCAN+rVV10": [-6.05, -4.64], "HSE06+D3(BJ)": [-6.31, -4.5]}, "the_same_at_the_k_points_of_the_adatom's_runs,_which_can_miss_the_edges": {"r²SCAN+rVV10": [-6.05, -4.45], "HSE06+D3(BJ)": [-6.31, -4.27]}}, "free_atom": {"moment_muB": {"r²SCAN+rVV10": 2.0, "rev-vdW-DF2": 2.0, "PBEsol": 2.0, "HSE06+D3(BJ)": 2.0}}, "notes_on_the_results": {"doubts": ["For the free atom, the program warned in rev-vdW-DF2 of unfinished search.", "For the lowest site, the program warned in HSE06+D3(BJ) that D3's coefficients switch near this geometry, which affects the adsorption energy."]}, "run_times": ["r²SCAN+rVV10 scan of a sheet's lattice constant in the DFT code (3 atoms): 13 s on 8 vCPUs (AMD EPYC).", "r²SCAN+rVV10 relaxation of a clean slab (48 atoms): 180 s on 16 vCPUs (AMD EPYC).", "search for sites and paths on the learned potential PET-OMat-S v1.0.0 (49 atoms): 113 s on 8 vCPUs (Intel Xeon).", "r²SCAN+rVV10 single points that steer the search in the DFT code, 2 runs (49 atoms): 161 to 250 s each on 16 vCPUs (Intel Xeon).", "search for sites and paths on the learned potential PET-OMAD-S v1.0.0, corrected to the DFT points so far, 2 runs (49 atoms): 64 to 74 s each on 8 vCPUs (AMD EPYC, Intel Xeon).", "r²SCAN+rVV10 points that settle a minimum, and its search for lower states, in the DFT code, 2 runs (49 atoms): 210 to 427 s each on 16 vCPUs (AMD EPYC, Intel Xeon).", "r²SCAN+rVV10 points that settle a saddle, and its search for lower states, in the DFT code (49 atoms): 280 s on 16 vCPUs (AMD EPYC).", "r²SCAN+rVV10 single point of a clean slab, with the search for lower states, in the DFT code (48 atoms): 300 s on 16 vCPUs (Intel Xeon).", "r²SCAN+rVV10 states of a free atom in the DFT code (1 atoms): 150 s on 8 vCPUs (AMD EPYC).", "r²SCAN+rVV10 single point of a clean slab, for its band edges, in the DFT code (48 atoms): 10 s on 32 vCPUs (AMD EPYC).", "r²SCAN+rVV10 single points for the adatom's vibrations in the DFT code, 2 runs (49 atoms): 71 to 132 s each on 16 vCPUs (AMD EPYC).", "rev-vdW-DF2 scan of a sheet's lattice constant in the DFT code (3 atoms): 16 s on 8 vCPUs (AMD EPYC).", "rev-vdW-DF2 relaxation of a clean slab, 2 runs (48 atoms): 27 to 107 s each on 16 vCPUs (AMD EPYC 9755, Intel Xeon Platinum 8488C).", "rev-vdW-DF2 single point of a clean slab, with the search for lower states, in the DFT code (48 atoms): 84 s on 16 vCPUs (Intel Xeon).", "rev-vdW-DF2 states of a free atom in the DFT code (1 atoms): 288 s on 8 vCPUs (AMD EPYC).", "rev-vdW-DF2 points that settle a minimum, and its search for lower states, in the DFT code, 2 runs (49 atoms): 90 to 99 s each on 16 vCPUs (AMD EPYC).", "rev-vdW-DF2 points that settle a saddle, and its search for lower states, in the DFT code (49 atoms): 143 s on 16 vCPUs (AMD EPYC).", "PBEsol scan of a sheet's lattice constant in the DFT code (3 atoms): 12 s on 8 vCPUs (AMD EPYC).", "PBEsol relaxation of a clean slab, 2 runs (48 atoms): 10 to 94 s each on 16 vCPUs (AMD EPYC 9755).", "PBEsol single point of a clean slab, with the search for lower states, in the DFT code (48 atoms): 43 s on 16 vCPUs (AMD EPYC 9755).", "PBEsol states of a free atom in the DFT code (1 atoms): 58 s on 8 vCPUs (AMD EPYC).", "PBEsol points that settle a minimum, and its search for lower states, in the DFT code, 2 runs (49 atoms): 69 to 83 s each on 16 vCPUs (AMD EPYC).", "PBEsol points that settle a saddle, and its search for lower states, in the DFT code (49 atoms): 76 s on 16 vCPUs (AMD EPYC).", "HSE06+D3(BJ) single point of a clean slab, with the search for lower states, in the DFT code (48 atoms): 24 s on one H100.", "HSE06+D3(BJ) states of a free atom in the DFT code (1 atoms): 130 s on 8 vCPUs (AMD EPYC).", "HSE06+D3(BJ) single point of a clean slab, for its band edges, in the DFT code (48 atoms): 8 s on one H100.", "HSE06+D3(BJ) single points, with the search for lower states, in the DFT code (49 atoms): 45 s on one H100."]}